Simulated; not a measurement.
{"formula": "BaAg2MgF6", "space_group": "P2_1/c", "property": "orbital make-up of the electronic states", "method": {"name": "r²SCAN, with Löwdin's projections of the states", "program": "our DFT code", "known_error": "In our tests on 61 crystals, our DFT code and VASP agreed within 0.05 eV on a centre and 1 point on a share nine times in ten, but another choice of orbitals often changes a share by 10 to 60% of itself, and typically moves a centre by 0.1 eV, or by 0.3 for an early metal's d and 0.7 for a metal's p."}, "notes": ["Our DFT code projects the states on free atoms' orbitals, made orthogonal by Löwdin's method, and our own script averages over energy, so counts and shares are approximate.", "A shell's centre is the mean energy of the middle 80% of its filled states, over all its element's atoms, and its marks are the means around their 10% and 90% points. Its count includes its share of the bonds, so a formally empty shell has one too.", "What a shell has below the lowest energy that is counted, as in the 2s bands of N, O and F, is left out, so its count can be short.", "Energies are from the valence-band top, and states are counted down to −12 eV, or −17 for Ba 5p. A shell may have gaps between its marks, so its centre is a mean and needn't be a level. Weight in a distant band can pull a mark far out, and the centre too.", "The shares of the highest filled and the lowest empty state are means over any states that are degenerate with them. Those within 0.3 eV can differ, since a flatter band nearby can outweigh that state.", "The empty d shell of Ba is projected on for the shares, and not for the counts.", "The d shell of Ba is wide enough to take in part of the neighbours' states, so its weight in the filled states can be too high.", "These states are calculated without spin–orbit coupling, which would split Ba 5p.", "The remaining notes are on the crystal's structure and ground state.", "r²SCAN puts Cu's and Ag's filled d levels too high, so such a compound's gap is typically 1 to 2 eV too narrow, and can close."], "caution": "Some of these results are doubtful; see the notes after them.", "values": {"filled_shells": {"Ag 4d": {"electrons_per_atom": 9.9, "centre_eV": -0.88, "lower_mark_eV": -2.8, "upper_mark_eV": -0.2}, "Ba 5p": {"electrons_per_atom": 5.9, "centre_eV": -10.63, "lower_mark_eV": -10.7, "upper_mark_eV": -9.1}, "F 2p": {"electrons_per_atom": 5.8, "centre_eV": -3.36, "lower_mark_eV": -4.4, "upper_mark_eV": -1.9}}, "shares_within_0.3_eV_of_the_valence_band_top_percent": {"Ag 4d": 75, "F 2p": 24, "the rest": 1}, "shares_within_0.3_eV_of_the_conduction_band_bottom_percent": {"F 2p": 4, "Ag 4d": 1, "Ba 5d": 1, "the rest": 93}, "shares_of_the_highest_filled_state_percent": {"Ag 4d": 72, "F 2p": 27, "the rest": 1}, "shares_of_the_lowest_empty_state_percent": {"F 2p": 3, "Ag 4d": 2, "Ba 5d": 1, "the rest": 95}}, "structure": {"cell": {"a": 5.823, "b": 6.224, "c": 10.258, "beta": 125.16}, "sites": [["Ag", "4e", 0.2503, 0.045, 0.7374], ["Ba", "2a", 0, 0, 0], ["Mg", "2d", 0.5, 0, 0.5], ["F", "4e", 0.1666, 0.1056, 0.2892], ["F", "4e", 0.2499, 0.6509, 0.0376], ["F", "4e", 0.4542, 0.2371, 0.1005]], "relaxed_in": "r²SCAN", "starting_structure": "a calculated one from the Alexandria database"}, "ground_state": {"method": "r²SCAN", "program": "our DFT code", "energy_above_hull_meV_per_atom": 77, "magnetic_order": "none"}, "notes_on_the_results": {"notes": ["The highest energy at which Ba 5p holds most of the states is −10.57 eV, and the next band begins 5.70 eV above that.", "The rest of the states lies in shells that aren't named, such as most elements' outer s, or in no orbital, as between the atoms. At the conduction-band bottom it is so large that the named shells are a poor description. Most metals' empty p shells aren't projected on, so their neighbours' counts and shares take in part of that weight."]}, "run_times": {"this_property": ["Our DFT code, r²SCAN single point with density of states, 2 runs (20 atoms, 60 k-points, 630-point k-mesh for the density of states): 40 to 44 s each on 16 vCPUs (AMD EPYC).", "Of these, the runs added for the analysis of the shells (methods run: r²SCAN) used 12 vCPU-minutes.", "Of these, the runs added for the analysis of the band edges (methods run: r²SCAN) used 11 vCPU-minutes.", "A calculation may also rest on runs that weren't added for it."]}}